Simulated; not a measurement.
{"formula": "GdCuIn", "space_group": "P-62m", "property": "magnetic ground state among collinear orders", "method": {"name": "r²SCAN", "program": "dft", "known_error": "On compounds whose moments are Gd's in our tests, it told rightly whether a magnet has a net moment or is an antiferromagnet in 74 of 88, and gave a net moment to 14 of the 68 antiferromagnets. Its competing phases and elements may have used any of our builds. Put on one zero, their energies agreed within 0.13 meV per atom in nine of ten, but about one magnetic run in fifty ended in another state."}, "notes": ["The moments are spins alone, and a site's is that within a sphere whose radius is about 0.4 of its atom's shortest bond.", "A label such as Cu2 counts that element's sites, in the structure's order.", "r²SCAN can choose the wrong magnetic order in a metal."], "caution": "Some of these results are doubtful; see the notes after them.", "structure": {"cell": {"a": 7.242, "c": 4.227}, "sites": [["Gd", "3f", 0.4136, 0, 0], ["Cu", "1a", 0, 0, 0], ["Cu", "2d", "1/3", "2/3", 0.5], ["In", "3g", 0.7511, 0, 0.5]], "relaxed_in": "r²SCAN", "starting_structure": "a calculated one from the Open Quantum Materials Database"}, "values": {"magnetic_order": "ferromagnetic", "kind_of_order_is_decided_in_this_method": true, "net_moment_μB_per_formula_unit": 7.68, "magnetisation_T": 1.4, "site_moments_μB": {"Gd": 7.21, "Cu2": 0.06}, "spin_polarisation_at_fermi_level_percent": -21, "list_of_orders": [{"order": "parallel spins", "energy_meV_per_magnetic_atom": 0}, {"order": "spins opposed in 1/3 of the Gd–Gd pairs at 3.78 Å and none at 4.23 Å", "energy_meV_per_magnetic_atom": 17.6}, {"order": "spins opposed in none of the Gd–Gd pairs at 3.78 Å and half at 4.23 Å", "energy_meV_per_magnetic_atom": 19.6}, {"order": "spins opposed in none of the Gd–Gd pairs at 3.78 Å and all at 4.23 Å", "energy_meV_per_magnetic_atom": 30}]}, "ground_state": {"method": "r²SCAN", "program": "dft", "energy_above_hull_meV_per_atom": 0}, "notes_on_the_results": {"notes": ["By their coarse meshes of k-points, the list's energies can be several meV off.", "The polarisation is averaged over about 0.1 eV, and is negative since it favours the minority spin.", "This is the lowest state found from ten collinear starts. The list's distances and energies, per Gd, are from rougher runs with fewer k-points, on the structure relaxed from parallel spins. With the two compared states relaxed and with the full k-points, the best other state lies 7.0 meV per Gd higher. The list leaves out further states, from +30 up.", "The best other state, which lay at +17.6 meV per Gd in the rougher runs, has relaxed into a structure that differs from the ground state's by a strain of up to 4.5%. A start with parallel spins that is relaxed from there reaches no clearly lower form."]}}